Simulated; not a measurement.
{"formula": "Ca2Rh5B2Sb", "space_group": "P4/mbm", "property": "Mössbauer parameters", "of": {"nucleus": "121Sb"}, "method": {"name": "r²SCAN", "program": "dft", "known_error": "In our tests its isomer shifts missed 16 measured ones by 0.5 mm/s on average, and its quadrupole couplings missed 83 measured ones of various elements, three of them Sb's, by 10% in the median."}, "notes": ["The parameters are for atoms at rest. Velocities are for the γ ray of 37.13 keV. The coupling is eQVzz, for the ground level's tabulated quadrupole moment Q of −543 mb (Stone, IAEA, INDC(NDS)-0833, 2021).", "The isomer shift is against InSb, from the density at the nucleus by a straight line that is fitted to the measured shifts of 16 sites. In our tests that line put InSb itself at +0.47 mm/s, and not at zero. How well it ranks similar crystals hasn't been tested.", "Spin–orbit coupling is left out, which can move the gradients at and beside Sb. In our tests it moved some heavy elements' by next to nothing, and Bi's in Bi₂Se₃ by over half."], "values": {"sites": {"Sb": {"isomer_shift_mm_per_s": 2.34, "quadrupole_coupling_mm_per_s": -10.13, "Vzz_1e21_V_per_m2": 23.1, "asymmetry": 0, "Vzz_axis": "along c"}}}, "structure": {"cell": {"a": 9.676, "c": 3.114}, "sites": [["Ca", "4g", 0.1761, 0.6761, 0], ["Rh", "2c", 0, 0.5, 0.5], ["Rh", "8j", 0.0704, 0.2258, 0.5], ["B", "4g", 0.3797, 0.8797, 0], ["Sb", "2a", 0, 0, 0]], "relaxed_in": "r²SCAN", "starting_structure": "a calculated one from the Alexandria database"}, "ground_state": {"method": "r²SCAN", "program": "dft", "energy_above_hull_meV_per_atom": 35, "magnetic_order": "none"}, "notes_on_the_results": {"notes": ["By Löwdin's projections, Sb's valence shell holds 1.48 s and 3.39 p electrons, of which the p orbital along the axis of Vzz holds 0.95 electrons, and the two across it 1.22 each on average. These counts move charge from anions to cations, so they compare only between sites with like neighbours, and to about 0.03 electron. In our tests such counts followed large changes of a gradient, but not always those of about 10%. In a few test crystals an s electron was worth about −19 mm/s of shift, and a p electron +1."]}, "run_times": {"this_property": ["r²SCAN single point with electric field gradients, 2 runs (20 atoms): 7 s (288 k-points) and 34 s (640 k-points) on 16 vCPUs.", "r²SCAN single point (20 atoms, 288 k-points): 11 s on 16 vCPUs (AMD EPYC).", "Together these used 14 vCPU-minutes."]}}